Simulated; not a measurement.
{"series": "Selective deposition: H₂ [hydrogen] on what RuCp₂ [bis(cyclopentadienyl)ruthenium] leaves on each surface", "what_changes": "the surface", "about": "These values are gathered from the members' own records, and the series may have further members that aren't given here. A pair of members is compared in the methods that have both. The methods disagree on it if two put it in opposite orders, each by more than any stated margin, and it's otherwise too close to tell if one is within that margin. Signs are counted likewise. A percentage is null where the mean size is within the margin. Agreement between methods doesn't show that they're right.", "quantities": [{"quantity": "the whole molecule's adsorption energy, in eV", "methods_and_checks": ["Plane-wave PAW DFT on slabs in the DFT code. Learned potentials proposed the structures, r²SCAN+rVV10 converged them, and any other method is a single point on those. Energies have no zero-point terms. The fastest of the searched reactions is taken for each member, by transition-state theory at 250 °C and 10 Pa, so its sort can change along the series. No rate can exceed the gas's collisions with a site. A star marks what is bound to the surface, and an amorphous face is one small patch, whose sites may not be typical. A product can fall back until its by-product leaves, or until a further step uses it up, which is assumed to take a second. An H atom that splits off an arriving molecule on a metal is assumed not to return. This method's transition states missed our check against measurements: r²SCAN+rVV10 put 18 of 19, mostly of small molecules on silicon and metals, lower against the gas than experiments do, and was off by 0.38 eV on average (76% of their mean size, or 3.7 decades in a rate at 250 °C), and rev-vdW-DF2 by 0.30 eV (59%). A second check judged r²SCAN+rVV10's mean errors by pass marks that we fixed beforehand. Its measurements are mostly of small molecules, and its desorptions mostly of weakly bound ones, near 200 K. The 55 free-energy barriers to desorption from metals were 22% off, mostly too high, which passes, but is no better than guessing one value for all (rev-vdW-DF2 was 30% off, mostly too low, and misses). Without Au and Ag r²SCAN+rVV10's error is 32%, which would miss. The 31 on bare oxides and graphite were 18% off, which passes (rev-vdW-DF2 was 29% off, and misses). The 20 prefactors of desorption were 1.5 decades off, mostly too high, which only just passes, but is no better than guessing one value for all. The 16 free-energy barriers to a first reaction on metals were 26% off, mostly too low, which misses (rev-vdW-DF2 was 26% off, mostly too low, and misses). The 14 free-energy barriers to a layer's decomposition on metals were 51% off, mostly too high, which misses, and is no better than guessing one value for all (rev-vdW-DF2 was 50% off, and misses). The worst was four times too high, in a perfect layer that left its fragments no free site, and 3 more layers gave no value. The 10 chances that a precursor reacts at a collision were 4.2 decades off, too high in 8, which misses, and is no better than guessing one value for all (rev-vdW-DF2 was 4.0 decades off, too high in 8, and misses). About half of those references are our estimates from the dose that saturates a face, whereas the calculation is for its best site. The 12 chances that H₂ or CH₄ reacts at a collision with a metal were 1.6 decades off, too high in 12, which passes (rev-vdW-DF2 was 1.0 decades off, too high in 10, and passes). The 43 full layers' densities were 27% off, which misses. On metals the outcome was right for 42 of 43 molecules that react on heating, and 18 of 27 that leave whole, which misses. Another 5 of its slowest cases hadn't ended. No rate was checked for a precursor of Mo, Ru or Hf, on a native oxide, or for any precursor on a layer. These are calculated steps on ideal slabs, and no forecast of whether or where a film grows, even where the methods agree. A rule that we built on such steps called 22 of 50 published cases of selective deposition rightly (44%), where always saying “no selectivity” gets 25."], "members": [{"member": "Cu₂O(100) with 5.6 bridging OH per nm² (a model of copper's native oxide)", "note": "The fragment is taken as given. By r²SCAN+rVV10 at 250 °C and 10 Pa it forms at 10^-5.2 s⁻¹ for each site. That first reaction has doubts of its own.", "r²SCAN+rVV10": -0.07, "rev-vdW-DF2": -0.08, "optB88-vdW": -0.11, "HSE06-D3(BJ)": -0.13}, {"member": "Si(100)-(2×1), with one H on each dimer atom", "note": "The fragment is taken as given. By r²SCAN+rVV10 at 250 °C and 10 Pa it forms at 10^-12.1 s⁻¹ for each site. Our H-terminated Si(100) is taken to keep all its H, but a dimer's loss of H₂ costs only 2.2 eV on average in r²SCAN+rVV10. So a hot face has some bare dimers, whose reactions are left out, and can outweigh those that are given.", "r²SCAN+rVV10": -0.05, "rev-vdW-DF2": -0.05, "optB88-vdW": -0.07, "HSE06-D3(BJ)": -0.07}, {"member": "a disordered RuO₂ layer on Ru(0001), with 3.8 OH per nm² (a model of ruthenium's native oxide)", "note": "The fragment is taken as given. By r²SCAN+rVV10 at 250 °C and 10 Pa it forms at 10^-4.2 s⁻¹ for each site.", "r²SCAN+rVV10": -0.1, "rev-vdW-DF2": -0.1, "optB88-vdW": -0.12}, {"member": "amorphous Al₂O₃ with 7.2 OH per nm²", "note": "The bound molecule has a bond far longer than in the gas (H–H, by 20%), so it's only loosely called whole. D3's coefficients for Ru switch near these structures, by a step of about 0.12 eV for each such atom, so HSE06-D3(BJ)'s values are less sure. The fragment is taken as given. By r²SCAN+rVV10 at 250 °C and 10 Pa it forms at 10^-13.0 s⁻¹ for each site.", "r²SCAN+rVV10": -0.22, "rev-vdW-DF2": -0.14, "optB88-vdW": -0.12, "HSE06-D3(BJ)": -0.18, "ωB97M-V": -0.19}, {"member": "amorphous HfO₂ with 6.7 OH per nm²", "note": "The fragment is taken as given. By r²SCAN+rVV10 at 250 °C and 10 Pa it forms at 10^-11.1 s⁻¹ for each site.", "r²SCAN+rVV10": -0.28, "rev-vdW-DF2": -0.22, "optB88-vdW": -0.19, "HSE06-D3(BJ)": -0.26, "ωB97M-V": -0.26}, {"member": "amorphous MoO₃ with 4.1 OH per nm² (a model of molybdenum's native oxide)", "note": "No bound state of the whole molecule was found. D3's coefficients for Mo switch near these structures, by a step of about 0.17 eV for each such atom, so HSE06-D3(BJ)'s values are less sure. The fragment is taken as given. By r²SCAN+rVV10 at 250 °C and 10 Pa it forms at 10^-4.3 s⁻¹ for each site. That first reaction has doubts of its own."}, {"member": "amorphous SiO₂ with 4.1 OH per nm²", "note": "The fragment is taken as given. By r²SCAN+rVV10 at 250 °C and 10 Pa it forms at 10^-10.5 s⁻¹ for each site.", "r²SCAN+rVV10": -0.39, "rev-vdW-DF2": -0.32, "optB88-vdW": -0.32, "HSE06-D3(BJ)": -0.38, "ωB97M-V": -0.4}, {"member": "amorphous Si₃N₄ with 4.3 NH₂ and 4.3 NH per nm²", "note": "D3's coefficients for Ru switch near these structures, by a step of about 0.13 eV for each such atom, so HSE06-D3(BJ)'s values are less sure. The fragment is taken as given. By r²SCAN+rVV10 at 250 °C and 10 Pa it forms at 10^-17.1 s⁻¹ for each site.", "r²SCAN+rVV10": -0.1, "rev-vdW-DF2": -0.08, "optB88-vdW": -0.11, "HSE06-D3(BJ)": -0.11, "ωB97M-V": -0.11}, {"member": "amorphous Ta₂O₅ with 4.7 OH per nm²", "note": "The bound molecule has a bond far longer than in the gas (H–H, by 21%), so it's only loosely called whole. The fragment is taken as given. By r²SCAN+rVV10 at 250 °C and 10 Pa it forms at 10^-7.0 s⁻¹ for each site.", "r²SCAN+rVV10": -0.51, "rev-vdW-DF2": -0.37, "optB88-vdW": -0.37, "HSE06-D3(BJ)": -0.51, "ωB97M-V": -0.55}, {"member": "amorphous TiO₂ with 4.1 OH per nm²", "note": "The face has rearranged under the bound molecule, in that 1 of its Ru–O bonds parted. The binding includes that, and no barrier to it was searched for. The fragment is taken as given. By r²SCAN+rVV10 at 250 °C and 10 Pa it forms at 10^-6.7 s⁻¹ for each site.", "r²SCAN+rVV10": -0.39, "rev-vdW-DF2": -0.32, "optB88-vdW": -0.31, "HSE06-D3(BJ)": -0.39}, {"member": "amorphous WO₃ with 4.1 OH per nm² (a model of tungsten's native oxide)", "note": "D3's coefficients for W switch near these structures, by a step of about 0.13 eV for each such atom, so HSE06-D3(BJ)'s values are less sure. The fragment is taken as given. By r²SCAN+rVV10 at 250 °C and 10 Pa it forms at 10^-1.5 s⁻¹ for each site. That first reaction has doubts of its own.", "r²SCAN+rVV10": -0.08, "rev-vdW-DF2": -0.08, "optB88-vdW": -0.11, "HSE06-D3(BJ)": -0.1}, {"member": "hydroxylated monoclinic ZrO₂(-111), with 4.5 bridging OH per nm²", "note": "The fragment is taken as given. By r²SCAN+rVV10 at 250 °C and 10 Pa it forms at 10^-11.6 s⁻¹ for each site. That first reaction has doubts of its own.", "r²SCAN+rVV10": -0.08, "rev-vdW-DF2": -0.05, "optB88-vdW": -0.07, "HSE06-D3(BJ)": -0.1, "ωB97M-V": -0.11}, {"member": "methylated amorphous SiO₂ (a model of SiOCH), with 2.8 Si–CH₃ and 1.4 OH per nm²", "note": "The fragment is taken as given. By r²SCAN+rVV10 at 250 °C and 10 Pa it forms at 10^-15.1 s⁻¹ for each site.", "r²SCAN+rVV10": -0.5, "rev-vdW-DF2": -0.4, "optB88-vdW": -0.35, "HSE06-D3(BJ)": -0.51, "ωB97M-V": -0.46}, {"member": "β-Si₃N₄(0001) with 6.0 OH and 6.0 NH per nm²", "note": "The fragment is taken as given. By r²SCAN+rVV10 at 250 °C and 10 Pa it forms at 10^-14.7 s⁻¹ for each site.", "r²SCAN+rVV10": -0.58, "rev-vdW-DF2": -0.5, "optB88-vdW": -0.45, "HSE06-D3(BJ)": -0.64, "ωB97M-V": -0.57}]}, {"quantity": "the energy of the fastest reaction's top, from the reactants, in eV", "methods_and_checks": ["Plane-wave PAW DFT on slabs in the DFT code. Learned potentials proposed the structures, r²SCAN+rVV10 converged them, and any other method is a single point on those. Energies have no zero-point terms. The fastest of the searched reactions is taken for each member, by transition-state theory at 250 °C and 10 Pa, so its sort can change along the series. No rate can exceed the gas's collisions with a site. A star marks what is bound to the surface, and an amorphous face is one small patch, whose sites may not be typical. A product can fall back until its by-product leaves, or until a further step uses it up, which is assumed to take a second. An H atom that splits off an arriving molecule on a metal is assumed not to return. This method's transition states missed our check against measurements: r²SCAN+rVV10 put 18 of 19, mostly of small molecules on silicon and metals, lower against the gas than experiments do, and was off by 0.38 eV on average (76% of their mean size, or 3.7 decades in a rate at 250 °C), and rev-vdW-DF2 by 0.30 eV (59%). A second check judged r²SCAN+rVV10's mean errors by pass marks that we fixed beforehand. Its measurements are mostly of small molecules, and its desorptions mostly of weakly bound ones, near 200 K. The 55 free-energy barriers to desorption from metals were 22% off, mostly too high, which passes, but is no better than guessing one value for all (rev-vdW-DF2 was 30% off, mostly too low, and misses). Without Au and Ag r²SCAN+rVV10's error is 32%, which would miss. The 31 on bare oxides and graphite were 18% off, which passes (rev-vdW-DF2 was 29% off, and misses). The 20 prefactors of desorption were 1.5 decades off, mostly too high, which only just passes, but is no better than guessing one value for all. The 16 free-energy barriers to a first reaction on metals were 26% off, mostly too low, which misses (rev-vdW-DF2 was 26% off, mostly too low, and misses). The 14 free-energy barriers to a layer's decomposition on metals were 51% off, mostly too high, which misses, and is no better than guessing one value for all (rev-vdW-DF2 was 50% off, and misses). The worst was four times too high, in a perfect layer that left its fragments no free site, and 3 more layers gave no value. The 10 chances that a precursor reacts at a collision were 4.2 decades off, too high in 8, which misses, and is no better than guessing one value for all (rev-vdW-DF2 was 4.0 decades off, too high in 8, and misses). About half of those references are our estimates from the dose that saturates a face, whereas the calculation is for its best site. The 12 chances that H₂ or CH₄ reacts at a collision with a metal were 1.6 decades off, too high in 12, which passes (rev-vdW-DF2 was 1.0 decades off, too high in 10, and passes). The 43 full layers' densities were 27% off, which misses. On metals the outcome was right for 42 of 43 molecules that react on heating, and 18 of 27 that leave whole, which misses. Another 5 of its slowest cases hadn't ended. No rate was checked for a precursor of Mo, Ru or Hf, on a native oxide, or for any precursor on a layer. These are calculated steps on ideal slabs, and no forecast of whether or where a film grows, even where the methods agree. A rule that we built on such steps called 22 of 50 published cases of selective deposition rightly (44%), where always saying “no selectivity” gets 25."], "members": [{"member": "Cu₂O(100) with 5.6 bridging OH per nm² (a model of copper's native oxide)", "note": "Ru(C₅H₅)(C₅H₄)* + H₂ → RuH(C₅H₄)* + CpH. In r²SCAN+rVV10 its products lie 0.89 eV above that top, which can matter more to its rate. The fragment is taken as given. By r²SCAN+rVV10 at 250 °C and 10 Pa it forms at 10^-5.2 s⁻¹ for each site. That first reaction has doubts of its own.", "r²SCAN+rVV10": 1.55, "rev-vdW-DF2": 1.5, "optB88-vdW": 1.48}, {"member": "Si(100)-(2×1), with one H on each dimer atom", "note": "Ru(C₅H₅)* + H₂ → RuH* + CpH. In r²SCAN+rVV10 its products lie 1.74 eV above that top, which can matter more to its rate. The fragment is taken as given. By r²SCAN+rVV10 at 250 °C and 10 Pa it forms at 10^-12.1 s⁻¹ for each site. Our H-terminated Si(100) is taken to keep all its H, but a dimer's loss of H₂ costs only 2.2 eV on average in r²SCAN+rVV10. So a hot face has some bare dimers, whose reactions are left out, and can outweigh those that are given.", "r²SCAN+rVV10": 0.02, "rev-vdW-DF2": 0.07, "optB88-vdW": 0.05, "HSE06-D3(BJ)": 0.0}, {"member": "a disordered RuO₂ layer on Ru(0001), with 3.8 OH per nm² (a model of ruthenium's native oxide)", "note": "Ru(C₅H₅)* + H₂ → RuH(C₅H₅)* + H*, with that H on an atom that held the fragment. The fragment is taken as given. By r²SCAN+rVV10 at 250 °C and 10 Pa it forms at 10^-4.2 s⁻¹ for each site.", "r²SCAN+rVV10": 0.7, "rev-vdW-DF2": 0.86, "optB88-vdW": 0.85}, {"member": "amorphous Al₂O₃ with 7.2 OH per nm²", "note": "Ru(C₅H₅)* + H₂ → RuH(C₅H₅)* + H*, with that H on an atom that held the fragment. The bound molecule has a bond far longer than in the gas (H–H, by 20%), so it's only loosely called whole. D3's coefficients for Ru switch near these structures, by a step of about 0.12 eV for each such atom, so HSE06-D3(BJ)'s values are less sure. The fragment is taken as given. By r²SCAN+rVV10 at 250 °C and 10 Pa it forms at 10^-13.0 s⁻¹ for each site.", "r²SCAN+rVV10": 0.82, "rev-vdW-DF2": 0.86, "optB88-vdW": 0.92, "HSE06-D3(BJ)": 0.82, "ωB97M-V": 0.92}, {"member": "amorphous HfO₂ with 6.7 OH per nm²", "note": "Ru(C₅H₅)* + H₂ → RuH(C₅H₅)* + H*, with that H on an atom that held the fragment. Its top is the highest structure on the lowest way through all that DFT's search calculated, and may be no true saddle. The fragment is taken as given. By r²SCAN+rVV10 at 250 °C and 10 Pa it forms at 10^-11.1 s⁻¹ for each site.", "r²SCAN+rVV10": 0.61, "rev-vdW-DF2": 0.66, "optB88-vdW": 0.71, "HSE06-D3(BJ)": 0.58}, {"member": "amorphous MoO₃ with 4.1 OH per nm² (a model of molybdenum's native oxide)", "note": "Ru(C₅H₅)(C₅H₄)* + H₂ → RuH(C₅H₄)* + CpH. Another proposed path, which might be lower, came to nothing in DFT. The total spin changes on its way, and that crossing wasn't calculated. Its rate has the by-product leave before the product takes its settled form. If the two go together, the reaction may last more readily than its rate says, by up to 7.7 decades in r²SCAN+rVV10 at 250 °C. D3's coefficients for Mo switch near these structures, by a step of about 0.17 eV for each such atom, so HSE06-D3(BJ)'s values are less sure. The fragment is taken as given. By r²SCAN+rVV10 at 250 °C and 10 Pa it forms at 10^-4.3 s⁻¹ for each site. That first reaction has doubts of its own.", "rev-vdW-DF2": 0.83, "optB88-vdW": 0.77, "HSE06-D3(BJ)": 1.1}, {"member": "amorphous SiO₂ with 4.1 OH per nm²", "note": "Ru(C₅H₅)* + H₂ → RuH* + CpH. Another proposed path, which might be lower, came to nothing in DFT. In r²SCAN+rVV10 its products lie 3.06 eV above that top, which can matter more to its rate. Another reaction is quicker, but mostly turns back (Ru(C₅H₅)* + H₂ → RuH(C₅H₅)* + H*, with that H on an atom that held the fragment). The fragment is taken as given. By r²SCAN+rVV10 at 250 °C and 10 Pa it forms at 10^-10.5 s⁻¹ for each site.", "r²SCAN+rVV10": 0.94, "rev-vdW-DF2": 0.97, "optB88-vdW": 0.92, "HSE06-D3(BJ)": 1.04, "ωB97M-V": 1.13}, {"member": "amorphous Si₃N₄ with 4.3 NH₂ and 4.3 NH per nm²", "note": "Ru(C₅H₅)* + H₂ → RuH(C₅H₅)* + H*, with that H on an atom that held the fragment. D3's coefficients for Ru switch near these structures, by a step of about 0.13 eV for each such atom, so HSE06-D3(BJ)'s values are less sure. The fragment is taken as given. By r²SCAN+rVV10 at 250 °C and 10 Pa it forms at 10^-17.1 s⁻¹ for each site.", "r²SCAN+rVV10": 0.59, "rev-vdW-DF2": 0.75, "optB88-vdW": 0.75, "HSE06-D3(BJ)": 0.57, "ωB97M-V": 0.54}, {"member": "amorphous Ta₂O₅ with 4.7 OH per nm²", "note": "Ru(C₅H₅)* + H₂ → RuH(C₅H₅)* + H*, with that H on an atom that held the fragment. Another reaction is quicker, but mostly turns back (Ru(C₅H₅)* + H₂ → RuH* + CpH). The bound molecule has a bond far longer than in the gas (H–H, by 21%), so it's only loosely called whole. The fragment is taken as given. By r²SCAN+rVV10 at 250 °C and 10 Pa it forms at 10^-7.0 s⁻¹ for each site.", "r²SCAN+rVV10": 0.73, "rev-vdW-DF2": 0.79, "optB88-vdW": 0.84, "HSE06-D3(BJ)": 0.73, "ωB97M-V": 0.78}, {"member": "amorphous TiO₂ with 4.1 OH per nm²", "note": "Ru(C₅H₅)* + H₂ → RuH(C₅H₅)* + H*, with that H on an atom that held the fragment. Its path passes through a reacted state 0.6 eV below its product in r²SCAN+rVV10, in which the new bonds aren't yet those of the equation. The reaction may stop there, and that earlier step has no rate of its own here. The face has rearranged under the bound molecule, in that 1 of its Ru–O bonds parted. The binding includes that, and no barrier to it was searched for. The fragment is taken as given. By r²SCAN+rVV10 at 250 °C and 10 Pa it forms at 10^-6.7 s⁻¹ for each site.", "r²SCAN+rVV10": 0.7, "rev-vdW-DF2": 0.69, "optB88-vdW": 0.76, "HSE06-D3(BJ)": 0.79}, {"member": "amorphous WO₃ with 4.1 OH per nm² (a model of tungsten's native oxide)", "note": "Ru(C₅H₅)* + H₂ → RuH* + CpH. In r²SCAN+rVV10 its products lie 2.50 eV above that top, which can matter more to its rate. D3's coefficients for W switch near these structures, by a step of about 0.13 eV for each such atom, so HSE06-D3(BJ)'s values are less sure. The fragment is taken as given. By r²SCAN+rVV10 at 250 °C and 10 Pa it forms at 10^-1.5 s⁻¹ for each site. That first reaction has doubts of its own.", "r²SCAN+rVV10": 1.01, "rev-vdW-DF2": 1.02, "optB88-vdW": 1.0, "HSE06-D3(BJ)": 1.08}, {"member": "hydroxylated monoclinic ZrO₂(-111), with 4.5 bridging OH per nm²", "note": "Ru(C₅H₅)* + H₂ → RuH(C₅H₅)* + H*, with that H on an atom that held the fragment. The fragment is taken as given. By r²SCAN+rVV10 at 250 °C and 10 Pa it forms at 10^-11.6 s⁻¹ for each site. That first reaction has doubts of its own.", "r²SCAN+rVV10": 0.83, "rev-vdW-DF2": 0.86, "optB88-vdW": 0.9, "HSE06-D3(BJ)": 0.78, "ωB97M-V": 0.93}, {"member": "methylated amorphous SiO₂ (a model of SiOCH), with 2.8 Si–CH₃ and 1.4 OH per nm²", "note": "Ru(C₅H₅)* + H₂ → RuH* + CpH. Another proposed path, which might be lower, came to nothing in DFT. The total spin changes on its way, and that crossing wasn't calculated. In r²SCAN+rVV10 its products lie 1.95 eV above that top, which can matter more to its rate. Another reaction is quicker, but mostly turns back (Ru(C₅H₅)* + H₂ → RuH(C₅H₅)* + H*, with that H on an atom that held the fragment). The fragment is taken as given. By r²SCAN+rVV10 at 250 °C and 10 Pa it forms at 10^-15.1 s⁻¹ for each site.", "r²SCAN+rVV10": 0.94, "rev-vdW-DF2": 1.0, "optB88-vdW": 1.0, "HSE06-D3(BJ)": 1.06, "ωB97M-V": 1.24}, {"member": "β-Si₃N₄(0001) with 6.0 OH and 6.0 NH per nm²", "note": "Ru(C₅H₅)* + H₂ → RuH(C₅H₅)* + H*, with that H on an atom that held the fragment. Its saddle is DFT's version of a proposed path's top, and wasn't joined to the reactants and the product, so a higher one may lie on the way. The fragment is taken as given. By r²SCAN+rVV10 at 250 °C and 10 Pa it forms at 10^-14.7 s⁻¹ for each site.", "r²SCAN+rVV10": 0.42, "rev-vdW-DF2": 0.55, "optB88-vdW": 0.61, "HSE06-D3(BJ)": 0.39, "ωB97M-V": 0.43}]}, {"quantity": "the fastest reaction's barrier from the bound molecule, in eV"}, {"quantity": "the fastest reaction's effective free-energy barrier G at 250 °C and 10 Pa, in eV, such that its rate for a site is (kT/h) exp(−G/kT)", "methods_and_checks": ["Plane-wave PAW DFT on slabs in the DFT code. Learned potentials proposed the structures, r²SCAN+rVV10 converged them, and any other method is a single point on those. Energies have no zero-point terms. The fastest of the searched reactions is taken for each member, by transition-state theory at 250 °C and 10 Pa, so its sort can change along the series. No rate can exceed the gas's collisions with a site. A star marks what is bound to the surface, and an amorphous face is one small patch, whose sites may not be typical. A product can fall back until its by-product leaves, or until a further step uses it up, which is assumed to take a second. An H atom that splits off an arriving molecule on a metal is assumed not to return. This method's transition states missed our check against measurements: r²SCAN+rVV10 put 18 of 19, mostly of small molecules on silicon and metals, lower against the gas than experiments do, and was off by 0.38 eV on average (76% of their mean size, or 3.7 decades in a rate at 250 °C), and rev-vdW-DF2 by 0.30 eV (59%). A second check judged r²SCAN+rVV10's mean errors by pass marks that we fixed beforehand. Its measurements are mostly of small molecules, and its desorptions mostly of weakly bound ones, near 200 K. The 55 free-energy barriers to desorption from metals were 22% off, mostly too high, which passes, but is no better than guessing one value for all (rev-vdW-DF2 was 30% off, mostly too low, and misses). Without Au and Ag r²SCAN+rVV10's error is 32%, which would miss. The 31 on bare oxides and graphite were 18% off, which passes (rev-vdW-DF2 was 29% off, and misses). The 20 prefactors of desorption were 1.5 decades off, mostly too high, which only just passes, but is no better than guessing one value for all. The 16 free-energy barriers to a first reaction on metals were 26% off, mostly too low, which misses (rev-vdW-DF2 was 26% off, mostly too low, and misses). The 14 free-energy barriers to a layer's decomposition on metals were 51% off, mostly too high, which misses, and is no better than guessing one value for all (rev-vdW-DF2 was 50% off, and misses). The worst was four times too high, in a perfect layer that left its fragments no free site, and 3 more layers gave no value. The 10 chances that a precursor reacts at a collision were 4.2 decades off, too high in 8, which misses, and is no better than guessing one value for all (rev-vdW-DF2 was 4.0 decades off, too high in 8, and misses). About half of those references are our estimates from the dose that saturates a face, whereas the calculation is for its best site. The 12 chances that H₂ or CH₄ reacts at a collision with a metal were 1.6 decades off, too high in 12, which passes (rev-vdW-DF2 was 1.0 decades off, too high in 10, and passes). The 43 full layers' densities were 27% off, which misses. On metals the outcome was right for 42 of 43 molecules that react on heating, and 18 of 27 that leave whole, which misses. Another 5 of its slowest cases hadn't ended. No rate was checked for a precursor of Mo, Ru or Hf, on a native oxide, or for any precursor on a layer. These are calculated steps on ideal slabs, and no forecast of whether or where a film grows, even where the methods agree. A rule that we built on such steps called 22 of 50 published cases of selective deposition rightly (44%), where always saying “no selectivity” gets 25."], "members": [{"member": "Cu₂O(100) with 5.6 bridging OH per nm² (a model of copper's native oxide)", "note": "Ru(C₅H₅)(C₅H₄)* + H₂ → RuH(C₅H₄)* + CpH. In r²SCAN+rVV10 its products lie 0.89 eV above that top, which can matter more to its rate. In r²SCAN+rVV10 that rate is 10^-16.0 s⁻¹. The fragment is taken as given. By r²SCAN+rVV10 at 250 °C and 10 Pa it forms at 10^-5.2 s⁻¹ for each site. That first reaction has doubts of its own.", "r²SCAN+rVV10": 3.01, "rev-vdW-DF2": 2.95, "optB88-vdW": 2.98, "HSE06-D3(BJ)": 3.29}, {"member": "Si(100)-(2×1), with one H on each dimer atom", "note": "Ru(C₅H₅)* + H₂ → RuH* + CpH. In r²SCAN+rVV10 its products lie 1.74 eV above that top, which can matter more to its rate. No value is given, since a reaction is crossed far faster than any lasts, so that the rate would rest on what happens next. The fragment is taken as given. By r²SCAN+rVV10 at 250 °C and 10 Pa it forms at 10^-12.1 s⁻¹ for each site. Our H-terminated Si(100) is taken to keep all its H, but a dimer's loss of H₂ costs only 2.2 eV on average in r²SCAN+rVV10. So a hot face has some bare dimers, whose reactions are left out, and can outweigh those that are given."}, {"member": "a disordered RuO₂ layer on Ru(0001), with 3.8 OH per nm² (a model of ruthenium's native oxide)", "note": "Ru(C₅H₅)* + H₂ → RuH(C₅H₅)* + H*, with that H on an atom that held the fragment. No value is given, since a reaction is crossed far faster than any lasts, so that the rate would rest on what happens next. The fragment is taken as given. By r²SCAN+rVV10 at 250 °C and 10 Pa it forms at 10^-4.2 s⁻¹ for each site."}, {"member": "amorphous Al₂O₃ with 7.2 OH per nm²", "note": "Ru(C₅H₅)* + H₂ → RuH(C₅H₅)* + H*, with that H on an atom that held the fragment. No value is given, since a reaction is crossed far faster than any lasts, so that the rate would rest on what happens next. The bound molecule has a bond far longer than in the gas (H–H, by 20%), so it's only loosely called whole. D3's coefficients for Ru switch near these structures, by a step of about 0.12 eV for each such atom, so HSE06-D3(BJ)'s values are less sure. The fragment is taken as given. By r²SCAN+rVV10 at 250 °C and 10 Pa it forms at 10^-13.0 s⁻¹ for each site."}, {"member": "amorphous HfO₂ with 6.7 OH per nm²", "note": "Ru(C₅H₅)* + H₂ → RuH(C₅H₅)* + H*, with that H on an atom that held the fragment. Its top is the highest structure on the lowest way through all that DFT's search calculated, and may be no true saddle. No value is given, since a reaction is crossed far faster than any lasts, so that the rate would rest on what happens next. The fragment is taken as given. By r²SCAN+rVV10 at 250 °C and 10 Pa it forms at 10^-11.1 s⁻¹ for each site."}, {"member": "amorphous MoO₃ with 4.1 OH per nm² (a model of molybdenum's native oxide)", "note": "Ru(C₅H₅)(C₅H₄)* + H₂ → RuH(C₅H₄)* + CpH. Another proposed path, which might be lower, came to nothing in DFT. The total spin changes on its way, and that crossing wasn't calculated. Its rate has the by-product leave before the product takes its settled form. If the two go together, the reaction may last more readily than its rate says, by up to 7.7 decades in r²SCAN+rVV10 at 250 °C. In r²SCAN+rVV10 that rate is 10^-13.6 s⁻¹. D3's coefficients for Mo switch near these structures, by a step of about 0.17 eV for each such atom, so HSE06-D3(BJ)'s values are less sure. The fragment is taken as given. By r²SCAN+rVV10 at 250 °C and 10 Pa it forms at 10^-4.3 s⁻¹ for each site. That first reaction has doubts of its own.", "r²SCAN+rVV10": 2.76, "rev-vdW-DF2": 2.62, "optB88-vdW": 2.63, "HSE06-D3(BJ)": 3.02}, {"member": "amorphous SiO₂ with 4.1 OH per nm²", "note": "Ru(C₅H₅)* + H₂ → RuH* + CpH. Another proposed path, which might be lower, came to nothing in DFT. In r²SCAN+rVV10 its products lie 3.06 eV above that top, which can matter more to its rate. Another reaction is quicker, but mostly turns back (Ru(C₅H₅)* + H₂ → RuH(C₅H₅)* + H*, with that H on an atom that held the fragment). No value is given, since a reaction is crossed far faster than any lasts, so that the rate would rest on what happens next. The fragment is taken as given. By r²SCAN+rVV10 at 250 °C and 10 Pa it forms at 10^-10.5 s⁻¹ for each site."}, {"member": "amorphous Si₃N₄ with 4.3 NH₂ and 4.3 NH per nm²", "note": "Ru(C₅H₅)* + H₂ → RuH(C₅H₅)* + H*, with that H on an atom that held the fragment. No value is given, since a reaction is crossed far faster than any lasts, so that the rate would rest on what happens next. D3's coefficients for Ru switch near these structures, by a step of about 0.13 eV for each such atom, so HSE06-D3(BJ)'s values are less sure. The fragment is taken as given. By r²SCAN+rVV10 at 250 °C and 10 Pa it forms at 10^-17.1 s⁻¹ for each site."}, {"member": "amorphous Ta₂O₅ with 4.7 OH per nm²", "note": "Ru(C₅H₅)* + H₂ → RuH(C₅H₅)* + H*, with that H on an atom that held the fragment. Another reaction is quicker, but mostly turns back (Ru(C₅H₅)* + H₂ → RuH* + CpH). No value is given, since a reaction is crossed far faster than any lasts, so that the rate would rest on what happens next. The bound molecule has a bond far longer than in the gas (H–H, by 21%), so it's only loosely called whole. The fragment is taken as given. By r²SCAN+rVV10 at 250 °C and 10 Pa it forms at 10^-7.0 s⁻¹ for each site."}, {"member": "amorphous TiO₂ with 4.1 OH per nm²", "note": "Ru(C₅H₅)* + H₂ → RuH(C₅H₅)* + H*, with that H on an atom that held the fragment. Its path passes through a reacted state 0.6 eV below its product in r²SCAN+rVV10, in which the new bonds aren't yet those of the equation. The reaction may stop there, and that earlier step has no rate of its own here. No value is given, since a reaction is crossed far faster than any lasts, so that the rate would rest on what happens next. The face has rearranged under the bound molecule, in that 1 of its Ru–O bonds parted. The binding includes that, and no barrier to it was searched for. The fragment is taken as given. By r²SCAN+rVV10 at 250 °C and 10 Pa it forms at 10^-6.7 s⁻¹ for each site."}, {"member": "amorphous WO₃ with 4.1 OH per nm² (a model of tungsten's native oxide)", "note": "Ru(C₅H₅)* + H₂ → RuH* + CpH. In r²SCAN+rVV10 its products lie 2.50 eV above that top, which can matter more to its rate. No value is given, since a reaction is crossed far faster than any lasts, so that the rate would rest on what happens next. D3's coefficients for W switch near these structures, by a step of about 0.13 eV for each such atom, so HSE06-D3(BJ)'s values are less sure. The fragment is taken as given. By r²SCAN+rVV10 at 250 °C and 10 Pa it forms at 10^-1.5 s⁻¹ for each site. That first reaction has doubts of its own."}, {"member": "hydroxylated monoclinic ZrO₂(-111), with 4.5 bridging OH per nm²", "note": "Ru(C₅H₅)* + H₂ → RuH(C₅H₅)* + H*, with that H on an atom that held the fragment. No value is given, since a reaction is crossed far faster than any lasts, so that the rate would rest on what happens next. The fragment is taken as given. By r²SCAN+rVV10 at 250 °C and 10 Pa it forms at 10^-11.6 s⁻¹ for each site. That first reaction has doubts of its own."}, {"member": "methylated amorphous SiO₂ (a model of SiOCH), with 2.8 Si–CH₃ and 1.4 OH per nm²", "note": "Ru(C₅H₅)* + H₂ → RuH* + CpH. Another proposed path, which might be lower, came to nothing in DFT. The total spin changes on its way, and that crossing wasn't calculated. In r²SCAN+rVV10 its products lie 1.95 eV above that top, which can matter more to its rate. Another reaction is quicker, but mostly turns back (Ru(C₅H₅)* + H₂ → RuH(C₅H₅)* + H*, with that H on an atom that held the fragment). No value is given, since a reaction is crossed far faster than any lasts, so that the rate would rest on what happens next. The fragment is taken as given. By r²SCAN+rVV10 at 250 °C and 10 Pa it forms at 10^-15.1 s⁻¹ for each site."}, {"member": "β-Si₃N₄(0001) with 6.0 OH and 6.0 NH per nm²", "note": "Ru(C₅H₅)* + H₂ → RuH(C₅H₅)* + H*, with that H on an atom that held the fragment. Its saddle is DFT's version of a proposed path's top, and wasn't joined to the reactants and the product, so a higher one may lie on the way. No value is given, since a reaction is crossed far faster than any lasts, so that the rate would rest on what happens next. The fragment is taken as given. By r²SCAN+rVV10 at 250 °C and 10 Pa it forms at 10^-14.7 s⁻¹ for each site."}]}]}